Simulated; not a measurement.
{"formula": "SrPtSb2", "space_group": "P2_1/m", "property": "optical response and colour of a metal", "method": {"name": "r²SCAN+rVV10", "program": "dft", "known_error": "In our tests on 21 metals, its reflectance near 633 nm missed the measured one by 4 percentage points in the median, but by 19 to 28 in copper, TiN and AuAl₂, and in an earlier test by 38 in VN."}, "notes": ["The spectrum is that of independent particles, without local fields or spin–orbit coupling. The free electrons' damping isn't calculated, but taken as 0.1 eV. The transitions between bands are smeared by 0.1 eV, and their lifetimes, which would smooth peaks and dips, are left out.", "A reflectance is a flat surface's at normal incidence, and the colour is that of its mirror reflection in daylight. They and ε are means over polarisations. The film is free-standing and has that mean ε, and the sunlight is AM1.5G. The sphere is far smaller than the wavelength, and a value for a range is a mean over photon energy.", "The lowest plasmon is taken as the first energy at which ε₁ rises through zero with an ε₂ under 2, or under 5 if that zero is sharp. The strongest peak of energy loss can lie far higher. Over 8 eV ε₁ often grazes zero, so the plasmon can be many eV wide, and another zero could have counted. Its energy hasn't been tested against measurement."], "values": {"unscreened_plasma_energy_of_free_electrons_eV": 4.3, "least_unscreened_plasma_energy_over_polarisations_eV": 2.52, "polarisation_of_plasmon_and_onset": "in the direction in which the crystal conducts best", "lowest_plasmon_eV": 13.05, "interband_onset_eV": null, "reflectance_percent": {"450 nm": 44, "550 nm": 45, "633 nm": 48, "650 nm": 49}, "permittivity_at_633_nm": {"ε1": 0.45, "ε2": 12}, "interband_ε2": {"0.5 eV": 63, "0.75 eV": 36, "1 eV": 22, "1.25 eV": 15, "1.5 eV": 14, "2 eV": 12, "3 eV": 9.7, "5 eV": 7.5}, "colour_CIELAB": {"L*": 73, "a*": 2, "b*": 1, "C*": 2}, "sunlight_absorbed_by_an_opaque_piece_percent": 45, "daylight_through_a_10_nm_film_percent": 36, "width_of_hyperbolic_range_eV": 0.0, "absorption_of_a_small_sphere_in_water_um2_per_um3": {"400 to 700 nm": 19, "700 to 1350 nm": 7.6}, "mean_interband_ε2_from_800_to_2500_nm": 27}, "structure": {"cell": {"a": 4.689, "b": 5.01, "c": 9.343, "beta": 104.5}, "sites": [["Sr", "2e", 0.1056, 0.25, 0.213], ["Pt", "2e", 0.3145, 0.25, 0.6293], ["Sb", "2e", 0.4664, 0.25, 0.9203], ["Sb", "2e", 0.7452, 0.25, 0.4901]], "relaxed_in": "r²SCAN+rVV10", "starting_structure": "a calculated one from the Alexandria database"}, "ground_state": {"method": "r²SCAN+rVV10", "program": "dft", "energy_above_hull_meV_per_atom": 54, "magnetic_order": "none"}, "notes_on_the_results": {"notes": ["The free electrons' plasma energy is 4.30 eV (5.5 along b, 4.3 along a and 2.5 perpendicular to the ab plane). The plasmon is given for light polarised in the direction in which the crystal conducts best. With the transitions between bands, the lowest plasmon lies at 13.05 eV, where that polarisation's ε₁ rises through zero and ε₂, with the free electrons' part, is 0.99.", "Up to 8 eV, the mean ε₂ of the transitions between bands has a local peak of 64 at 0.5 eV. For light polarised in the direction in which the crystal conducts best, the ε₂ of the transitions between bands is already over 1 at 0.3 eV, the lowest energy that is looked at, so no onset is given. A clear window, in which it stays under 1 just above the plasmon, is looked for only where the plasmon lies under 5 eV.", "At 633 nm, by axis, ε is −9.8 + 13i along b, 0.35 + 6.1i along a and 11 + 17i perpendicular to the ab plane. Depending on the polarisation, the reflectance runs from 33 to 65%, a contrast of 32 points.", "The absorption of a small sphere of it in water has no strong, clear peak between 0.5 and 5 eV, but rises to 60 μm² per μm³ by 5 eV. The sphere's plasmon needs ε₁ near −3.5 and a small ε₂.", "From 0.69 eV to 5.65 eV, ε₁ is negative for one polarisation and positive for another. But to count as hyperbolic it has to be larger in size than ε₂ in both, and no such range is 0.05 eV wide. Within that stretch it comes nearest at 1.20 eV, where ε is −11 + 9.1i along a and 11 + 14i perpendicular to the ab plane.", "The remaining notes are on the crystal's structure and ground state.", "The crystal's structure is within 0.1 Å of space group Cmcm."]}, "run_times": {"this_property": ["r²SCAN+rVV10 single point with independent-particle optics (8 atoms, 270 k-points, 135-point k-mesh for the optics, 139 bands, k·p interpolation between the k-points): 30 s on 16 vCPUs (AMD EPYC)."]}}